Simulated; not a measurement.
{"formula": "Ta4C3N", "space_group": "Pm-3m", "property": "thermal expansion", "method": {"name": "harmonic phonons by finite displacements in r²SCAN", "program": "Our DFT code for the forces and phonopy 4.13 for the interpolation, with our own scripts for the force constants and sums", "known_error": "In our tests of r²SCAN, 11 of 136 crystals with a measured structure had an imaginary mode, and in 7 crystals whose lowest mode was at 20i to 73i cm⁻¹, VASP's lay within 9 cm⁻¹ of it."}, "notes": ["The electrons are smeared by 0.15 eV, which weakens any anomaly that comes from the Fermi surface.", "In a metal an imaginary mode can depend on the functional: in our test on a compound without moments, one of about 70i cm⁻¹ in r²SCAN was a real 75 in PBEsol.", "The k-points can move a metal's low modes far: in our tests a denser mesh raised one by half in one metal, and made a large imaginary one real in another.", "Wavevectors q are in the reciprocal axes of the conventional cell.", "The values leave out spin–orbit coupling."], "caution": "Some of these results are doubtful; see the notes after them.", "values": {"mean_linear_expansion_at_300_K_1e-6_per_K": null}, "structure": {"cell": {"a": 4.445}, "sites": [["Ta", "1a", 0, 0, 0], ["Ta", "3c", 0, 0.5, 0.5], ["C", "3d", 0.5, 0, 0], ["N", "1b", 0.5, 0.5, 0.5]], "relaxed_in": "r²SCAN", "starting_structure": "an ordered model of a disordered alloy, made by putting other elements into a structure from the Materials Project or the Crystallography Open Database and relaxing it with the learned potential PET-OMat"}, "ground_state": {"method": "r²SCAN", "program": "our DFT code", "energy_above_hull_meV_per_atom": 81, "magnetic_order": "none"}, "notes_on_the_results": {"notes": ["No expansion was calculated, since the quasi-harmonic approximation needs every phonon to be real.", "The imaginary modes weren't calculated again with more k-points, although too few can make one where the bands are steep.", "There are imaginary modes at 2 of the 5 wavevectors that were calculated. The lowest calculated mode is 57i cm⁻¹ at q = (1/4, 1/4, 1/4). It has 96% of its kinetic energy on Ta, and moves the atoms mostly across the wavevector. So the crystal, as calculated, would distort at 0 K, unless zero-point motion prevents it. Heat can make such a structure stable, which harmonic phonons can't show."]}, "run_times": {"this_property": ["Our DFT code, r²SCAN single point (8 atoms, 1,024 k-points): 10 s on 4 vCPUs (AMD EPYC).", "Our DFT code, r²SCAN single point, 13 runs: from 13 s (8 atoms, 1,024 k-points) to 78 s (32 atoms, 256 k-points) on 16 vCPUs (AMD EPYC), summing to 7.9 min.", "phonopy, phonon spectrum and thermal properties from given force constants (8 atoms): 2 s on 4 vCPUs (AMD EPYC).", "phonopy, phonon density of states from given force constants (8 atoms): 2 s on 4 vCPUs (AMD EPYC).", "Together these used 2.1 vCPU-hours."]}}